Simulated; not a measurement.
{"formula": "Cs3Rb4KF8", "space_group": "R-3m", "property": "orbital make-up of the electronic states", "method": {"name": "r²SCAN, with Löwdin's projections of the states", "program": "our DFT code", "known_error": "In our tests on 61 crystals, our DFT code and VASP agreed within 0.05 eV on a centre and 1 point on a share nine times in ten, but another choice of orbitals often changes a share by 10 to 60% of itself, and typically moves a centre by 0.1 eV, or by 0.3 for an early metal's d and 0.7 for a metal's p."}, "notes": ["Our DFT code projects the states on free atoms' orbitals, made orthogonal by Löwdin's method, and our own script averages over energy, so counts and shares are approximate.", "A shell's centre is the mean energy of the middle 80% of its filled states, over all its element's atoms, and its marks are the means around their 10% and 90% points. Its count includes its share of the bonds, so a formally empty shell has one too.", "What a shell has below the lowest energy that is counted, as in the 2s bands of N, O and F, is left out, so its count can be short.", "Energies are from the valence-band top, and states are counted down to −12 eV, or −17 for Cs 5p, Rb 4p and K 3p. A shell may have gaps between its marks, so its centre is a mean and needn't be a level. Weight in a distant band can pull a mark far out, and the centre too.", "The shares of the highest filled and the lowest empty state are means over any states that are degenerate with them. Those within 0.3 eV can differ, since a flatter band nearby can outweigh that state.", "The empty d shell of Cs isn't projected on, so the other atoms' shares take in part of that weight.", "These states are calculated without spin–orbit coupling, which would split Cs 5p and Rb 4p.", "The remaining notes are on the crystal's structure and ground state.", "The gap of a halide in r²SCAN is typically 25 to 35% too narrow, by our tests."], "caution": "Some of these results are doubtful; see the notes after them.", "structure": {"cell": {"a": 8.138, "c": 19.907}, "sites": [["Cs", "9d", 0.5, 0, 0.5], ["Rb", "3a", 0, 0, 0], ["Rb", "9e", 0.5, 0, 0], ["K", "3b", 0, 0, 0.5], ["F", "6c", 0, 0, 0.2561], ["F", "18h", 0.1599, 0.8401, 0.5854]], "relaxed_in": "r²SCAN", "starting_structure": "a calculated one from the Alexandria database"}, "values": {"filled_shells": {"Cs 5p": {"electrons_per_atom": 5.9, "centre_eV": -5.25, "lower_mark_eV": -5.6, "upper_mark_eV": -4.3}, "Rb 4p": {"electrons_per_atom": 6.0, "centre_eV": -7.59, "lower_mark_eV": -8.2, "upper_mark_eV": -7.3}, "K 3p": {"electrons_per_atom": 6.0, "centre_eV": -10.65, "lower_mark_eV": -10.7, "upper_mark_eV": -10.6}, "F 2p": {"electrons_per_atom": 5.8, "centre_eV": -0.47, "lower_mark_eV": -0.8, "upper_mark_eV": -0.2}}, "shares_within_0.3_eV_of_the_valence_band_top_percent": {"F 2p": 93, "the rest": 7}, "shares_within_0.3_eV_of_the_conduction_band_bottom_percent": {"F 2p": 1, "the rest": 99}, "shares_of_the_highest_filled_state_percent": {"F 2p": 92, "the rest": 8}, "shares_of_the_lowest_empty_state_percent": {"the rest": 100}}, "ground_state": {"method": "r²SCAN", "program": "our DFT code", "energy_above_hull_meV_per_atom": 17, "magnetic_order": "none"}, "notes_on_the_results": {"notes": ["The highest energy at which Cs 5p holds most of the states is −4.79 eV, and the next band begins 3.80 eV above that. The highest energy at which Rb 4p holds most of the states is −7.19 eV, and the next band begins 1.20 eV above that. The highest energy at which K 3p holds most of the states is −10.59 eV, and the next band begins 2.35 eV above that.", "The rest of the states lies in shells that aren't named, such as most elements' outer s, or in no orbital, as between the atoms. At the conduction-band bottom it is so large that the named shells are a poor description. Most metals' empty p shells aren't projected on, so their neighbours' counts and shares take in part of that weight."]}, "run_times": {"this_property": ["Our DFT code, r²SCAN single point with density of states (16 atoms, 4×4×4 k-mesh, 9×9×9 k-mesh for the density of states): 26 s on 16 vCPUs (Intel Xeon)."]}}